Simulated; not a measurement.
{"formula": "C10H10N12O2Zn", "space_group": "P2_1/c", "property": "band gap", "method": {"name": "HSE06, without phonons or spin–orbit coupling, but for the values that name the coupling", "program": "dft", "known_error": "In our tests on crystals of molecules or rare-gas atoms, HSE06's gap was 2 to 4.6 eV narrower than our G₀W₀'s and 3.8 narrower than one measured band gap, though 0.3 above one edge of absorption."}, "values": {"band_gap_eV": 4.04, "gap_type": "direct", "valence_top_at": "Γ", "conduction_bottom_at": "Γ", "least_direct_gap_eV": 4.04, "band_gap_with_spin_orbit_eV": 4.04}, "structure": {"cell": {"a": 6.092, "b": 11.284, "c": 10.422, "beta": 108.44}, "sites": [["Zn", "2a", 0, 0, 0], ["C", "4e", 0.0411, 0.2451, 0.5698], ["C", "4e", 0.1094, 0.1266, 0.5858], ["C", "4e", 0.1255, 0.7048, 0.3725], ["C", "4e", 0.2809, 0.2237, 0.9433], ["C", "4e", 0.3472, 0.1577, 0.4595], ["O", "4e", 0.2495, 0.5241, 0.6882], ["N", "4e", 0.1292, 0.18, -0.0011], ["N", "4e", 0.1956, 0.5923, 0.3938], ["N", "4e", 0.2256, 0.7415, 0.7914], ["N", "4e", 0.2621, 0.083, 0.5313], ["N", "4e", 0.3411, 0.577, 0.3228], ["N", "4e", 0.359, 0.6765, 0.2617], ["H", "4e", 0.037, 0.0667, 0.6433], ["H", "4e", 0.2489, 0.6033, 0.7299], ["H", "4e", 0.352, 0.1629, 0.8861], ["H", "4e", 0.4075, 0.5058, 0.6894], ["H", "4e", 0.4709, 0.1229, 0.414]], "relaxed_in": "r²SCAN+rVV10", "starting_structure": "a measured one from the Crystallography Open Database"}, "ground_state": {"method": "r²SCAN+rVV10", "program": "dft", "energy_above_hull_meV_per_atom": 248, "band_gap_eV": 2.91, "magnetic_order": "none"}, "notes_on_the_results": {"notes": ["Spin–orbit coupling doesn't change the gap in r²SCAN on this structure, and so is taken not to change HSE06's.", "The remaining notes are on the crystal's structure and ground state.", "Its volume ends 5% smaller than in the measured structure from which it began. The calculation leaves out thermal and zero-point expansion."]}, "run_times": {"this_property": ["HSE06 single point with band energies (70 atoms, 20 k-points, bands at 7 k-points): 72 s on 32 vCPUs (Intel Xeon).", "r²SCAN single point, 2 runs (70 atoms): 17 s (20 k-points) and 39 s (60 k-points) on 16 vCPUs (Intel Xeon).", "r²SCAN single point with band energies, 2 runs (70 atoms, 20 k-points): 20 s (bands at 57 k-points) and 30 s (bands at 15 k-points) on 16 vCPUs (Intel Xeon).", "r²SCAN+SOC single point with band energies (70 atoms, 20 k-points, with a search for the band edges over many further k-points): 87 s on 16 vCPUs (Intel Xeon).", "Together these used 90 vCPU-minutes.", "Of these, the runs added for a study of the band edges with spin–orbit coupling (methods run: r²SCAN, r²SCAN+SOC) used 51 vCPU-minutes.", "A calculation may also rest on runs that weren't added for it."]}}